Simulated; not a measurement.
{"formula": "Au3Ge2Sb2", "space_group": "P-1", "property": "electric field gradients and quadrupole couplings", "method": {"name": "r²SCAN", "program": "dft", "known_error": "These runs use's own PAW data, which differ from the ground state's."}, "notes": ["The gradients are for atoms at rest. Vzz is the tensor's principal value of largest size. A coupling is the size of eQVzz/h, for the isotope's tabulated quadrupole moment Q (Stone, IAEA, INDC(NDS)-0833, 2021). A site's number counts its element's sites in the structure's order.", "Spin–orbit coupling is left out, which can move the gradients at and beside Au and Sb. In our tests it moved some heavy elements' by next to nothing, and Bi's in Bi₂Se₃ by over half.", "The remaining notes are on the crystal's structure and ground state.", "The crystal's structure is within 0.1 Å of space group C2/m."], "caution": "Some of these results are doubtful; see the notes after them.", "structure": {"cell": {"a": 4.062, "b": 6.514, "c": 6.38, "alpha": 79.2, "beta": 71.83, "gamma": 72.04}, "sites": [["Au", "1a", 0, 0, 0], ["Au", "2i", 0.1328, 0.4678, 0.2682], ["Ge", "2i", 0.4136, 0.284, 0.8864], ["Sb", "2i", 0.285, 0.8304, 0.5986]], "relaxed_in": "r²SCAN", "starting_structure": "a calculated one from the Alexandria database"}, "values": {"sites": {"Au1": {"Vzz_1e21_V_per_m2": -16.8, "asymmetry": 0.59, "Vzz_axis": "towards a neighbouring Sb", "isotope": "197Au", "quadrupole_coupling_size_MHz": 223, "highest_NQR_line_MHz": 118}, "Au2": {"Vzz_1e21_V_per_m2": 8.41, "asymmetry": 0.44, "Vzz_axis": "at 78° to its shortest bond (to Ge)", "isotope": "197Au", "quadrupole_coupling_size_MHz": 111, "highest_NQR_line_MHz": 57.3}, "Ge": {"Vzz_1e21_V_per_m2": -5.99, "asymmetry": 0.76, "isotope": "73Ge", "quadrupole_coupling_size_MHz": 28.4, "highest_NQR_line_MHz": 4.5}, "Sb": {"Vzz_1e21_V_per_m2": -8.82, "asymmetry": 0.11, "isotope": "121Sb", "quadrupole_coupling_size_MHz": 116, "highest_NQR_line_MHz": 34.6}}}, "ground_state": {"method": "r²SCAN", "program": "dft", "energy_above_hull_meV_per_atom": 123, "magnetic_order": "none"}, "notes_on_the_results": {"notes": ["By Löwdin's projections in the DFT code, Au1's d orbitals hold 9.56 electrons, and dxy + dx²−y² − (dxz + dyz)/2 − dz² is +0.02, with z along the axis of Vzz; Au2's d orbitals hold 9.59 electrons, and dxy + dx²−y² − (dxz + dyz)/2 − dz² is −0.04, with z along the axis of Vzz. These counts move charge from anions to cations, so they compare only between sites with like neighbours, and to about 0.03 electron. A positive imbalance makes Vzz more positive, but uneven p orbitals, which aren't counted, often outweigh it.", "The gradient at Au1 and Au2 is less sure than the known error says. Those of linear gold(I) were 11 to 38% too small, and those of square-planar gold(III) up to 1.9 mm/s off, most of all where the measured one is near zero.", "At Ge and Sb, a coarser mesh of k-points may change the gradient by up to a quarter, or by 0.04 × 10²¹ V/m² where it is small."]}, "run_times": {"this_property": ["r²SCAN single point with electric field gradients (7 atoms, 2,720 k-points): 78 s on 16 vCPUs (Intel Xeon).", "r²SCAN single point with electric field gradients on a coarser k-mesh as a check (7 atoms, 1,248 k-points): 26 s on 16 vCPUs (Intel Xeon).", "r²SCAN single point (7 atoms, 660 k-points): 29 s on 16 vCPUs (Intel Xeon).", "Together these used 35 vCPU-minutes."]}}